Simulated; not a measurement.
{"material": "amorphous SiO₂/largely crystalline HfO₂ with an oxide layer of 75% Lu and 25% Sn", "family": "dipole layers between amorphous silica and largely crystalline hafnia", "design": {"dopant": "Sn", "codopant": "Lu", "share": 75}, "added_cations_1e14_per_cm2": {"Lu": 5.44, "Sn": 1.81}, "method": "Learned potentials made this structure. NEP89 quenched the two films, and PET-MAD relaxed them, and then, with every mass set to 25 u, melted the middle of the stack at 5000 K, held it at 3200 K for 4.5 ps, cooled it to 1400 K in 9 ps and then to 100 K, and relaxed it. r²SCAN at 500 eV (PAW, Γ point, dipole correction) then relaxed it for up to 12 steps, towards 0.12 eV/Å. Atoms tagged 0 stayed where the potentials put them, and those tagged 2 moved as one body. The undoped stacks' and crystalline oxides' values were calculated beforehand in the DFT code, with the same PAW files. A threshold shift is the vacuum step of a blank, which is the same stack with a layer of HfO₂, less this stack's.", "check_against_measurements": "This method missed its check: for six elements, differences between mean shifts were 0.32 V off, where 0.25 was allowed and predicting no change gives 0.44. That supports a large change's direction, and not its size. The other quantities are unchecked. No measured shift was compared for Lu. No measured shift was compared for Sn.", "limits": "There is no silicon channel, gate metal or fixed charge, and the layer was put at the interface by hand. The potentials have no explicit long-range electrostatics. PET-MAD's energies favour large dipoles more than r²SCAN's do, so it probably exaggerates differences between layers. The slab's free faces can set its gap. The melt's height is fixed by an assumed volume for each oxide, which the added thickness mostly repeats.", "note": "This is one small glass. Its step scatters from glass to glass by 0.6 to 1.2 V, depending on the layer, so only the mean of many is a prediction. A state's shares are as the DFT code divides it among the atoms, and another division would give other shares.", "zero_of_the_shifts": "The blank only adds HfO₂ to HfO₂, which should shift nothing, yet its vacuum step lies 0.26 ± 0.05 V from that of the stack with no layer, for an unknown cause. So the zero of these shifts is unsure by about that much, and those from the blank were mostly more negative than the measured ones.", "threshold_shift_of_all_cells_V": {"mean": -0.332, "standard_error": 0.072, "cells": 120, "mean_from_the_stack_with_no_layer": -0.061}, "r2SCAN": {"vacuum_step_hafnia_less_silica_eV": -2.535, "slab_gap_eV": 3.502, "highest_filled_state_shares": {"O": 0.91, "Si": 0.02, "Hf": 0.0, "Sn": 0.0, "Lu": 0.06}, "lowest_empty_state_shares": {"O": 0.57, "Si": 0.03, "Hf": 0.1, "Sn": 0.25, "Lu": 0.05}, "threshold_shift_V": 0.744, "largest_force_left_eV_per_angstrom": 0.106, "dopants": {"Lu": {"effective_coordination_number": 5.26, "oxygen_bond_angstrom": 2.214, "share_of_its_oxygens_on_Si": 0.43, "share_of_its_oxygens_on_Hf": 0.54}, "Sn": {"effective_coordination_number": 5.61, "oxygen_bond_angstrom": 2.086, "share_of_its_oxygens_on_Si": 0.45, "share_of_its_oxygens_on_Hf": 0.27}}, "Si_O_Si_bridges": 41, "oxygens_on_one_Si": 14, "O_O_bonds": 0}, "structure_from_the_learned_potentials": {"cell_angstrom": [10.5, 10.5, 29.0], "elements": "O O Si O Si O Si O O O O Si O Si O O Si O O O O O O Si O O O O Si O O O Si Si Si O O Si O O Si O Si O O Si Si O O Si O Si Si O Si Si O O O O O O O O O O O Si O O Si Si Hf O O Hf O Hf Hf O O O O O O Hf O Hf O O O O O Hf Hf O Hf Hf O O Hf Hf O O Hf Hf Hf O O Hf O Hf O O O O O O Hf Hf O O O Hf O Hf O O O O O O O O O O O O Hf O O O Hf Hf Sn Lu O O O Lu O O Lu O Lu Lu O O O Sn O O Lu O O", "tags": "111000110001001010101111110011110111101001001100010100001011100110110101222222112212222211212222122111211211212111222212121211211121111121121121111111111111111111111", "positions_angstrom": [[9.885, 6.21, 14.523], [2.816, 5.328, 9.878], [1.383, 5.778, 10.501], [10.055, 2.446, 8.918], [4.059, 4.326, 5.968], [10.076, 6.903, 7.76], [6.158, 6.701, 14.082], [8.701, 4.178, 16.014], [9.13, 8.247, 5.882], [6.52, 6.773, 7.723], [8.006, 0.011, 5.814], [2.179, 2.806, 14.209], [5.602, 4.932, 5.903], [1.937, 6.441, 5.66], [1.191, 7.198, 9.691], [5.473, 0.71, 6.551], [6.679, 7.234, 11.212], [7.048, 4.171, 7.955], [7.812, 8.389, 11.734], [9.766, 10.467, 7.666], [8.746, 0.206, 10.034], [5.798, 8.008, 10.061], [2.811, 1.705, 13.254], [3.001, 1.241, 9.494], [2.891, 2.866, 9.651], [1.477, 6.037, 12.056], [3.003, 5.303, 5.122], [2.064, 6.485, 7.286], [1.078, 10.095, 11.238], [7.092, 5.865, 10.409], [0.128, 4.698, 10.191], [5.803, 6.854, 12.5], [3.913, 1.186, 6.395], [8.812, 9.14, 10.55], [6.799, 4.455, 9.569], [5.876, 0.192, 13.822], [3.184, 9.75, 14.544], [9.46, 9.825, 6.176], [5.194, 4.179, 9.668], [7.665, 1.368, 8.008], [1.809, 9.397, 5.918], [8.324, 8.086, 9.39], [6.841, 5.403, 6.9], [6.835, 9.361, 7.927], [10.364, 9.031, 10.963], [9.646, 3.407, 10.25], [6.793, 7.977, 8.782], [0.389, 10.054, 5.393], [3.007, 0.001, 5.685], [4.474, 4.448, 15.3], [3.948, 2.685, 5.676], [3.632, 4.193, 9.093], [1.074, 7.456, 8.121], [0.328, 6.162, 5.356], [9.141, 1.09, 8.683], [9.542, 6.713, 6.234], [4.865, 6.027, 14.843], [3.537, 4.511, 7.449], [4.099, 0.647, 10.494], [8.289, 0.441, 12.631], [8.016, 3.583, 10.178], [3.166, 1.264, 7.84], [1.465, 8.93, 7.481], [9.696, 2.676, 11.71], [1.566, 0.475, 9.947], [2.218, 7.992, 5.156], [0.387, 0.584, 12.404], [8.577, 5.625, 15.265], [8.254, 5.712, 6.12], [2.233, 9.495, 12.153], [6.946, 0.243, 7.057], [9.539, 1.451, 12.75], [9.856, 8.916, 23.44], [2.853, 2.419, 21.871], [8.102, 4.823, 23.867], [8.105, 1.009, 22.352], [9.851, 2.421, 21.868], [4.604, 1.009, 22.355], [10.328, 2.91, 15.869], [8.159, 1.295, 19.962], [2.853, 7.666, 21.855], [1.105, 10.061, 23.872], [4.687, 1.254, 20.237], [8.108, 10.065, 23.873], [9.855, 5.139, 22.052], [6.355, 8.918, 23.444], [6.353, 10.393, 22.063], [1.106, 6.254, 22.335], [3.006, 6.677, 18.105], [4.576, 8.987, 19.987], [4.601, 10.064, 23.878], [0.922, 9.699, 16.491], [9.86, 7.667, 21.852], [2.855, 3.672, 23.453], [6.354, 3.675, 23.448], [8.102, 2.379, 23.824], [2.98, 2.503, 19.814], [9.853, 3.673, 23.45], [9.856, 10.393, 22.056], [6.31, 4.073, 18.148], [4.668, 10.443, 18.569], [4.588, 5.177, 18.539], [4.606, 2.377, 23.828], [6.223, 1.408, 18.045], [6.245, 7.789, 19.745], [1.105, 1.008, 22.35], [9.714, 2.725, 19.697], [1.113, 6.572, 20.162], [1.104, 7.618, 23.811], [10.067, 7.932, 19.725], [1.105, 4.817, 23.868], [1.273, 5.436, 18.014], [2.412, 4.184, 19.028], [2.869, 9.258, 18.177], [6.355, 5.14, 22.047], [8.107, 7.624, 23.806], [6.35, 2.42, 21.868], [2.856, 5.137, 22.054], [2.856, 7.869, 19.742], [8.105, 6.258, 22.333], [8.469, 6.724, 16.494], [4.606, 4.821, 23.869], [8.204, 6.916, 19.97], [2.854, 8.915, 23.443], [1.013, 1.567, 20.07], [8.058, 0.297, 18.019], [1.1, 2.374, 23.825], [4.533, 6.493, 20.25], [9.614, 9.62, 18.608], [9.842, 1.776, 17.738], [6.356, 7.67, 21.854], [1.69, 1.915, 15.536], [8.041, 3.847, 20.003], [4.839, 10.024, 16.671], [1.638, 7.307, 15.432], [10.12, 4.44, 18.731], [4.608, 7.624, 23.806], [6.09, 6.582, 18.212], [6.378, 2.716, 19.674], [2.854, 10.392, 22.059], [9.67, 1.698, 14.368], [6.773, 9.448, 18.769], [4.605, 6.256, 22.333], [1.18, 10.481, 18.352], [10.265, 7.871, 15.956], [3.291, 8.525, 16.157], [3.894, 4.601, 16.78], [0.779, 3.581, 13.913], [7.336, 5.6, 14.242], [8.017, 5.317, 18.257], [0.934, 4.552, 16.316], [7.678, 0.228, 16.032], [4.04, 0.118, 12.572], [4.652, 3.738, 20.004], [1.269, 10.453, 14.364], [1.384, 5.654, 14.037], [6.592, 8.128, 14.668], [9.594, 9.139, 14.563], [2.92, 1.211, 18.291], [7.668, 9.762, 14.137], [3.139, 4.156, 14.349], [0.082, 7.185, 17.889], [5.744, 1.191, 15.682], [5.447, 3.21, 15.142], [1.192, 9.188, 19.968]]}, "structure_after_r2SCAN": {"cell_angstrom": [10.5, 10.5, 29.0], "elements": "O O Si O Si O Si O O O O Si O Si O O Si O O O O O O Si O O O O Si O O O Si Si Si O O Si O O Si O Si O O Si Si O O Si O Si Si O Si Si O O O O O O O O O O O Si O O Si Si Hf O O Hf O Hf Hf O O O O O O Hf O Hf O O O O O Hf Hf O Hf Hf O O Hf Hf O O Hf Hf Hf O O Hf O Hf O O O O O O Hf Hf O O O Hf O Hf O O O O O O O O O O O O Hf O O O Hf Hf Sn Lu O O O Lu O O Lu O Lu Lu O O O Sn O O Lu O O", "tags": "111000110001001010101111110011110111101001001100010100001011100110110101222222112212222211212222122111211211212111222212121211211121111121121121111111111111111111111", "positions_angstrom": [[10.331, 5.968, 14.303], [2.821, 5.313, 9.817], [1.41, 5.766, 10.463], [10.055, 2.446, 8.918], [4.059, 4.326, 5.968], [10.076, 6.903, 7.76], [6.446, 6.49, 13.988], [9.105, 4.143, 15.901], [9.13, 8.247, 5.882], [6.52, 6.773, 7.723], [8.006, 0.011, 5.814], [2.572, 2.46, 14.04], [5.602, 4.932, 5.903], [1.937, 6.441, 5.66], [1.19, 7.199, 9.691], [5.473, 0.71, 6.551], [6.813, 7.176, 11.174], [7.048, 4.171, 7.955], [7.918, 8.33, 11.809], [9.766, 10.467, 7.666], [8.73, 0.233, 10.016], [5.846, 7.99, 10.119], [3.32, 1.301, 13.241], [3.096, 1.224, 9.472], [3.036, 2.837, 9.704], [1.616, 6.001, 12.008], [3.003, 5.303, 5.122], [2.064, 6.485, 7.286], [1.207, 10.102, 11.184], [7.219, 5.856, 10.33], [0.138, 4.705, 10.188], [5.961, 6.717, 12.457], [3.913, 1.186, 6.395], [8.864, 9.216, 10.605], [6.844, 4.429, 9.562], [6.275, -0.083, 13.54], [3.626, 9.17, 14.204], [9.46, 9.825, 6.176], [5.234, 4.231, 9.687], [7.665, 1.368, 8.008], [1.809, 9.397, 5.918], [8.304, 8.136, 9.472], [6.841, 5.403, 6.9], [6.835, 9.361, 7.927], [10.442, 9.106, 10.914], [9.676, 3.398, 10.231], [6.793, 7.977, 8.782], [0.389, 10.054, 5.393], [3.007, 0.001, 5.685], [4.864, 4.165, 15.148], [3.948, 2.685, 5.676], [3.682, 4.189, 9.086], [1.074, 7.456, 8.121], [0.328, 6.162, 5.356], [9.141, 1.09, 8.683], [9.542, 6.713, 6.234], [5.184, 5.79, 14.776], [3.537, 4.511, 7.449], [4.239, 0.525, 10.345], [8.7, 0.162, 12.493], [8.04, 3.55, 10.198], [3.166, 1.264, 7.84], [1.465, 8.93, 7.481], [9.799, 2.581, 11.624], [1.654, 0.513, 9.924], [2.218, 7.992, 5.156], [0.698, 0.61, 12.438], [8.98, 5.52, 15.036], [8.254, 5.712, 6.12], [2.385, 9.387, 11.986], [6.946, 0.243, 7.057], [9.755, 1.377, 12.679], [10.394, 8.913, 23.111], [3.39, 2.415, 21.542], [8.639, 4.819, 23.538], [8.642, 1.005, 22.022], [10.388, 2.418, 21.539], [5.141, 1.005, 22.026], [10.66, 2.76, 15.631], [8.657, 1.228, 19.678], [3.39, 7.663, 21.526], [1.642, 10.057, 23.543], [5.212, 1.191, 19.894], [8.645, 10.062, 23.544], [10.392, 5.136, 21.723], [6.892, 8.914, 23.115], [6.89, 10.39, 21.733], [1.643, 6.251, 22.006], [3.589, 6.559, 17.768], [5.063, 8.924, 19.621], [5.138, 10.061, 23.548], [1.168, 9.529, 16.217], [10.397, 7.664, 21.523], [3.392, 3.669, 23.124], [6.891, 3.672, 23.119], [8.639, 2.376, 23.495], [3.476, 2.442, 19.476], [10.39, 3.67, 23.121], [10.393, 10.39, 21.727], [6.835, 4.027, 17.863], [5.165, 10.38, 18.215], [5.114, 5.084, 18.271], [5.143, 2.374, 23.499], [6.752, 1.332, 17.695], [6.757, 7.726, 19.406], [1.642, 1.004, 22.021], [10.241, 2.648, 19.381], [1.673, 6.534, 19.86], [1.641, 7.615, 23.481], [10.585, 7.85, 19.421], [1.642, 4.813, 23.539], [1.829, 5.34, 17.605], [2.874, 4.15, 18.806], [3.371, 9.112, 17.734], [6.892, 5.137, 21.718], [8.644, 7.621, 23.477], [6.887, 2.416, 21.539], [3.393, 5.134, 21.725], [3.369, 7.792, 19.386], [8.642, 6.254, 22.004], [8.88, 6.691, 16.19], [5.143, 4.818, 23.54], [8.706, 6.852, 19.684], [3.391, 8.912, 23.114], [1.538, 1.504, 19.76], [8.574, 0.184, 17.718], [1.637, 2.37, 23.496], [5.065, 6.437, 19.937], [10.088, 9.522, 18.385], [10.259, 1.67, 17.444], [6.894, 7.667, 21.525], [1.94, 1.592, 15.327], [8.575, 3.77, 19.683], [5.297, 9.974, 16.3], [2.121, 6.986, 15.434], [10.678, 4.344, 18.416], [5.145, 7.62, 23.477], [6.561, 6.538, 17.867], [6.905, 2.636, 19.344], [3.391, 10.388, 21.73], [9.619, 1.839, 14.222], [7.243, 9.38, 18.447], [5.142, 6.253, 22.004], [1.712, 10.35, 17.973], [10.72, 7.694, 15.714], [4.151, 8.129, 15.843], [4.289, 4.257, 16.636], [1.226, 3.266, 13.639], [7.72, 5.498, 14.022], [8.581, 5.241, 17.978], [1.405, 4.311, 16.01], [8.17, -0.064, 15.764], [4.411, -0.279, 12.31], [5.17, 3.66, 19.706], [1.776, 10.084, 14.134], [1.836, 5.373, 13.915], [6.746, 7.917, 14.656], [9.972, 8.825, 14.248], [3.417, 1.11, 17.97], [8.021, 9.397, 13.91], [3.564, 3.796, 14.197], [0.486, 6.978, 17.64], [6.332, 1.055, 15.33], [5.984, 3.091, 14.907], [1.741, 9.117, 19.598]]}, "run_times": ["melt and quench of 2 cells with the learned potential PET-MAD, 64 runs (165 atoms): 3,863 to 7,156 s each on 4 vCPUs (AMD EPYC).", "r²SCAN relaxation, 128 runs (165 atoms): 141 to 1,082 s each on 16 vCPUs (AMD EPYC, Intel Xeon).", "HSE06 single point, 4 runs (165 atoms): 471 to 678 s each on 16 vCPUs (AMD EPYC)."]}